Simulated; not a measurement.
{"formula": "Ag2SiTe3", "space_group": "Cmc2_1", "property": "relaxed structure and formation energy", "method": {"name": "r²SCAN+rVV10", "program": "dft", "known_error": "On compounds with a large volume per atom in our tests, it missed measured formation enthalpies by 0.06 eV per atom and volumes by 1.7% on average. Its competing phases and elements may have used any of our builds. Put on one zero, their energies agreed within 0.13 meV per atom in nine of ten, but about one magnetic run in fifty ended in another state."}, "notes": ["A learned potential took the relaxation's first steps, and DFT finished it. No distortion of lower symmetry was looked for, except any that an order of spins or orbitals brings, so the crystal may be unstable against one.", "The values with spin–orbit coupling rest on a further run, with no atom moved. All the others leave it out.", "The hull is built from a list of measured and predicted phases of these elements, in the same method. Most of those were relaxed by a learned potential and then loosely by DFT, which in a few left the potential's cell as it was.", "In our tests the cohesive energies of 22 transition metals missed by 0.4 eV per atom on average, and a compound carries its elements' errors in proportion.", "A label such as Te1 counts that element's sites, in the structure's order.", "The formation energy is relative to fcc Ag, diamond Si and trigonal Te.", "r²SCAN+rVV10 puts Cu's and Ag's filled d levels too high, so such a compound's gap is typically 0.6 to 1.1 eV too narrow, and can close."], "values": {"formation_energy_eV_per_atom": -0.062, "energy_above_hull_meV_per_atom": 22, "cohesive_energy_eV_per_atom": 3.17, "band_gap_eV": 0.85, "gap_is_direct": false, "least_direct_gap_eV": 0.94, "density_g_per_cm3": 5.8, "volume_Å3_per_atom": 29.9, "magnetic_order": "none", "formation_energy_with_spin_orbit_eV_per_atom": -0.054, "band_gap_with_spin_orbit_eV": 0.76, "least_direct_gap_with_spin_orbit_eV": 0.76, "dimensions_of_bonding": 3, "is_polar": true, "nearest_neighbours_Å": {"Si–Te": 2.48, "Ag–Te": 2.75}, "neighbours": {"Ag": "4 Te at 2.75 to 2.79 Å [AgTe₄ tetrahedron, angles 106 to 112°]", "Si": "4 Te (2 at 2.48, 1 at 2.57 and 1 at 2.64 Å) [SiTe₄ tetrahedron, angles 106 to 114°]", "Te1": "2 Si at 2.57 and 2.64 Å and 2 Ag at 2.78 Å", "Te2": "1 Si at 2.48 Å and 3 Ag (1 at 2.75, 1 at 2.76 and 1 at 2.79 Å)"}, "lowest_mixture_of_other_formulas": [{"formula": "Ag8SiTe6", "space_group": "Pmn2_1", "share_of_atoms": 0.625, "formation_energy_eV_per_atom": -0.085, "structure_is_from": "Alexandria"}, {"formula": "SiTe2", "space_group": "P2_1/c", "share_of_atoms": 0.375, "formation_energy_eV_per_atom": -0.082, "structure_is_by_analogy": true}], "energy_above_that_mixture_meV_per_atom": 22}, "structure": {"cell": {"a": 13.09, "b": 7.636, "c": 7.179}, "sites": [["Ag", "8b", 0.159, 0.1581, 0], ["Si", "4a", 0, 0.3399, 0.472], ["Te", "4a", 0, 0.3473, 0.8393], ["Te", "8b", 0.1593, 0.186, 0.3817]], "relaxed_in": "r²SCAN+rVV10", "before_relaxation": {"source": "a calculated one from the Alexandria database", "space_group": "Cmc2_1", "cell": {"a": 13.291, "b": 7.743, "c": 7.277}, "sites": [["Ag", "8b", 0.1602, 0.1616, 0], ["Si", "4a", 0, 0.3387, 0.4718], ["Te", "4a", 0, 0.3488, 0.8393], ["Te", "8b", 0.1584, 0.1834, 0.3821]]}}, "notes_on_the_results": {"notes": ["Through its 4 Te, Ag shares corners with 7 Ag (Ag–Te–Ag 97 to 110°) and 5 Si. Through its 4 Te, Si shares corners with 10 Ag and 2 Si (Si–Te–Si 113°).", "Another structure of this formula, one built by analogy with a form of Ag₂SiS₃, in space group P2_1/c, lies 7 meV per atom below the crystal. That structure has a formation energy of −0.069 eV per atom and 28.7 Å³ per atom, and is listed with 24 atoms in its primitive cell. On its own mesh of k-points, that structure's gap is 0.9 eV in r²SCAN+rVV10 (a full calculation, which looks between those k-points, may find it up to 1 eV narrower, or closed).", "No moments survive from a start with parallel spins.", "The band gap is indirect, from a point near k = (1, 0.27, 0) to Γ. The least direct gap lies at Γ. Here k is in the reciprocal axes of the conventional cell."]}, "run_times": {"relaxation_and_ground_state": ["The learned potential PET-MAD, first guess at the structure, which DFT may not use (12 atoms): 10 s on 4 vCPUs (Intel Xeon).", "r²SCAN+rVV10 single point, 4 runs (12 atoms): from 16 s (36 k-points) to 30 s (128 k-points) on 4 vCPUs (AMD EPYC), summing to 1.7 min.", "r²SCAN+rVV10 relaxation (12 atoms, 60 k-points, 6 steps): 18 s on 16 vCPUs (AMD EPYC).", "r²SCAN+rVV10 single point with band energies (12 atoms, 72 k-points, bands at 76 k-points): 18 s on 16 vCPUs (AMD EPYC).", "r²SCAN+rVV10 single point with band energies, 2 runs (12 atoms, 72 k-points): 17 s (bands at 7 k-points) and 21 s (bands at 11 k-points) on 4 vCPUs (AMD EPYC).", "r²SCAN+rVV10+SOC single point with band energies (12 atoms, 36 k-points, bands at 11 k-points): 26 s on 16 vCPUs (AMD EPYC).", "Together these used 26 vCPU-minutes."]}}